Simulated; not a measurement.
{"formula": "Rh(SO4)F", "space_group": "P-1", "property": "dielectric response", "method": {"name": "r²SCAN perturbation theory, at 0 K", "program": "dft", "known_error": "In our tests against measurements, in r²SCAN, electronic permittivities under 5, in transition metals' compounds, were typically 10% off (4 crystals), and static ones under 20 were 4% off (85, mostly measured at room temperature)."}, "notes": ["The indices and the reflectance, at normal incidence, hold well below the gap and above the vibrations, and the polarisability is by Clausius and Mossotti's relation. A single permittivity is a mean over directions, and the single index and the reflectance follow from the mean electronic permittivity. The principal indices are listed lowest first, and the birefringence is their spread.", "Tensors have x along a and y in the plane of a and b, and a Born tensor is that of the atom at its site's listed position, with a row for each direction of the field. An element's sites are numbered in the structure's order.", "The listed frequencies are harmonic, at Γ and transverse, with each degenerate set given once. Stability away from Γ wasn't calculated.", "The remaining notes are on the crystal's structure and ground state.", "In our tests on compounds of Rh, Ir, Pd, Pt or Au with oxygen or a halogen, the gap in r²SCAN was typically 30 to 50% narrower than HSE06's, which may itself be too wide."], "caution": "Some of these results are doubtful; see the notes after them.", "values": {"static_permittivity": 6.95, "electronic_permittivity": 4.58, "ionic_permittivity": 2.38, "refractive_index": 2.14, "principal_refractive_indices": [2.048, 2.143, 2.222], "birefringence": 0.173, "reflectance_below_the_gap": 0.132, "electronic_polarisability_Å3_per_formula_unit": 10.6, "static_permittivity_tensor": [[6.35, -0.1, 0.19], [-0.1, 7.31, -0.51], [0.19, -0.51, 7.2]], "electronic_permittivity_tensor": [[4.32, -0.2, -0.03], [-0.2, 4.62, -0.2], [-0.03, -0.2, 4.79]], "born_charges_e": [{"site": "Rh1", "mean": 3.17, "tensor": [[2.34, 0.17, -0.26], [-0.25, 3.86, -0.07], [-0.42, -0.2, 3.32]]}, {"site": "Rh2", "mean": 3.02, "tensor": [[3.38, -0.32, -0.23], [0.03, 2.39, 0.02], [0.3, 0.01, 3.28]]}, {"site": "S", "mean": 4.67, "tensor": [[4.27, -0.42, 1.73], [0.96, 4.99, -0.29], [-1.0, 0.02, 4.75]]}, {"site": "O1", "mean": -1.8, "tensor": [[-0.96, 0.38, -0.22], [-0.35, -3.04, 1.16], [0.24, 1.24, -1.4]]}, {"site": "O2", "mean": -1.77, "tensor": [[-2.34, 0.69, -1.83], [0.46, -1.15, 0.54], [-0.84, 0.37, -1.83]]}, {"site": "O3", "mean": -1.65, "tensor": [[-0.95, -0.58, -0.58], [-0.43, -2.3, -1.22], [-0.05, -1.08, -1.69]]}, {"site": "O4", "mean": -1.59, "tensor": [[-2.35, -0.21, 0.56], [-0.74, -1.09, 0.43], [1.12, 0.17, -1.34]]}, {"site": "F", "mean": -0.95, "tensor": [[-0.53, 0.21, 0.58], [0.21, -0.53, -0.6], [0.59, -0.62, -1.79]]}], "infrared_active_frequencies_cm-1": [129, 161, 212, 222, 237, 253, 284, 325, 353, 381, 467, 488, 521, 540, 621, 632, 680, 994, 1033, 1042, 1051], "permittivity_that_each_adds": [0.03, 0.07, 0.05, 0.06, 0.1, 0.0, 0.28, 0.1, 0.24, 0.06, 0.04, 0.03, 0.04, 0.25, 0.04, 0.03, 0.03, 0.05, 0.24, 0.32, 0.32], "other_optical_frequencies_cm-1": [75, 134, 197, 213, 269, 303, 317, 347, 439, 500, 558, 603, 627, 653, 1010, 1097, 1110, 1145], "highest_polar_longitudinal_frequency_cm-1": 1171}, "structure": {"cell": {"a": 5.039, "b": 5.185, "c": 7.211, "alpha": 68.28, "beta": 69.28, "gamma": 84.33}, "sites": [["Rh", "1a", 0, 0, 0], ["Rh", "1f", 0.5, 0, 0.5], ["S", "2i", 0.0646, 0.3628, 0.2646], ["O", "2i", 0.164, 0.6575, 0.1651], ["O", "2i", 0.1729, 0.2364, 0.4436], ["O", "2i", 0.1791, 0.2238, 0.1077], ["O", "2i", 0.2506, 0.6486, 0.65], ["F", "2i", 0.3774, 0.0716, 0.7692]], "relaxed_in": "r²SCAN", "starting_structure": "a calculated one from the Open Quantum Materials Database"}, "ground_state": {"method": "r²SCAN", "program": "dft", "energy_above_hull_meV_per_atom": 0, "magnetic_order": "none"}, "notes_on_the_results": {"notes": ["The k-mesh may be coarse for the vibrations. It wasn't refined further, since a small error in their forces would change the static permittivity by under 4%.", "Of the 2.38 that the ions add to the mean permittivity, 0.32 comes from the vibration at 1042 cm⁻¹ (kinetic energy 60% O and 40% S), 0.32 from that at 1051 cm⁻¹ (58% O and 42% S) and 0.28 from that at 284 cm⁻¹ (53% Rh and 40% O). The lowest vibration that adds 0.1 or more is at 237 cm⁻¹ (60% Rh, 21% F and 16% O), and adds 0.10. The polar vibrations' mean frequency, weighted by what each adds and taken over inverse squares, is 415 cm⁻¹. That leaves out those under 212 cm⁻¹, which together add only 0.10.", "The lowest optical vibration's kinetic energy is 79% O and 13% F, and the highest one's 61% O and 39% S.", "The structure's symmetry forbids piezoelectricity."]}, "run_times": {"this_property": ["r²SCAN DFPT Γ-point phonons, permittivity and Born charges with their ground state (14 atoms, 96 k-points, further k-points of its own for the field's response): 71 s on 16 vCPUs (AMD EPYC)."]}}